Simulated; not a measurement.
{"formula": "ScTiPt2", "space_group": "Pmma", "property": "electric field gradients and quadrupole couplings", "method": {"name": "r²SCAN", "program": "dft", "known_error": "These runs use the DFT code's usual PAW data, as the ground state did."}, "notes": ["The gradients are for atoms at rest. Vzz is the tensor's principal value of largest size. A coupling is the size of eQVzz/h, for the isotope's tabulated quadrupole moment Q (Stone, IAEA, INDC(NDS)-0833, 2021).", "Spin–orbit coupling is left out, which can move the gradients at and beside Pt. In our tests it moved some heavy elements' by next to nothing, and Bi's in Bi₂Se₃ by over half.", "We haven't compared a gradient at Pt with measurement, so the known error doesn't cover it.", "The gradients are those of the magnetic state, whose order, uneven filling of the orbitals or slight distortion can give a site a gradient or an asymmetry that the structure's symmetry forbids. Where it makes a site's atoms differ, the largest is given. An NQR line leaves out the hyperfine field of that order, which would split it."], "caution": "Some of these results are doubtful; see the notes after them.", "structure": {"cell": {"a": 6.879, "b": 2.893, "c": 6.653}, "sites": [["Sc", "2e", 0.25, 0, 0.0112], ["Ti", "2e", 0.25, 0, 0.4625], ["Pt", "4j", 0.0355, 0.5, 0.727]], "relaxed_in": "r²SCAN", "starting_structure": "a calculated one from the Alexandria database"}, "values": {"sites": {"Sc": {"Vzz_1e21_V_per_m2": 2.9, "asymmetry": 0.42, "isotope": "45Sc", "quadrupole_coupling_size_MHz": 15.4, "highest_NQR_line_MHz": 3.24}, "Ti": {"Vzz_1e21_V_per_m2": 0.68, "asymmetry": 0.2, "isotope": "49Ti", "quadrupole_coupling_size_MHz": 4.08, "highest_NQR_line_MHz": 0.87}, "Pt": {"Vzz_1e21_V_per_m2": 13.4, "asymmetry": 0.82, "Vzz_axis": "along c"}}}, "ground_state": {"method": "r²SCAN", "program": "dft", "energy_above_hull_meV_per_atom": 56, "magnetic_order": "antiferromagnetic", "kind_of_order_is_decided_in_this_method": false}, "notes_on_the_results": {"notes": ["By Löwdin's projections in the DFT code, Pt's d orbitals hold 8.95 electrons, and dxy + dx²−y² − (dxz + dyz)/2 − dz² is −0.05, with z along the axis of Vzz. These counts move charge from anions to cations, so they compare only between sites with like neighbours, and to about 0.03 electron. A positive imbalance makes Vzz more positive, but uneven p orbitals, which aren't counted, often outweigh it.", "The gradient at Pt is what is left of large parts that cancel.", "At Sc and Ti, a coarser mesh of k-points may change the gradient by up to a quarter, or by 0.04 × 10²¹ V/m² where it is small.", "Where the asymmetry is near 1, Vzz's sign and axis say little.", "The remaining notes are on the crystal's structure and ground state.", "The magnetic order is undecided, since the lowest states are too close to rank with confidence. DFT often gives a metal weak moments that the real one lacks, so this one's may not be real."]}, "run_times": {"this_property": ["r²SCAN single point with electric field gradients (8 atoms, 3,024 k-points, spin-polarised): 4.7 min on 16 vCPUs (Intel Xeon).", "r²SCAN single point with electric field gradients on a coarser k-mesh as a check (8 atoms, 1,344 k-points, spin-polarised): 1.9 min on 16 vCPUs (Intel Xeon).", "r²SCAN single point (8 atoms, 672 k-points, spin-polarised): 76 s on 16 vCPUs (AMD EPYC).", "Together these used 2.1 vCPU-hours."]}}